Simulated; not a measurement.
{"formula": "SnSb4Se7", "space_group": "P-3m1", "property": "refractive index and optical absorption", "method": {"name": "r²SCAN+rVV10 by independent particles, moved to HSE06's gap, without excitons, local fields, phonons or spin–orbit coupling", "program": "dft", "known_error": "In our tests on 54 crystals with direct gaps over 1.2 eV, it missed the refractive index measured below the gap by 3% on average, while Abbe numbers were about a quarter too high, and absorption near the edge was often only half the measured."}, "notes": ["Local fields would lower the index and the absorption most for light polarised perpendicular to its layers. In our tests on four layered semiconductors, that index less the one within the layers was 0.2 to 0.6 too high, so a large birefringence may be half the real one, and a small one many times too small or of the wrong sign. If p, d or f levels of Sb form a band edge, spin–orbit coupling mixes them, which can brighten a weak or forbidden transition, though not one that parity forbids.", "The remaining notes are on the crystal's structure and ground state.", "The ground state's two gaps alone don't show whether spin–orbit coupling has inverted the bands."], "caution": "Some of these results are doubtful; see the notes after them.", "structure": {"cell": {"a": 4.059, "c": 22.803}, "sites": [["Sn", "1a", 0, 0, 0], ["Sb", "2d", "1/3", "2/3", 0.1619], ["Sb", "2d", "1/3", "2/3", 0.4182], ["Se", "1b", 0, 0, 0.5], ["Se", "2c", 0, 0, 0.2283], ["Se", "2d", "1/3", "2/3", 0.649], ["Se", "2d", "1/3", "2/3", 0.9211]], "relaxed_in": "r²SCAN+rVV10", "starting_structure": "a calculated one from the Alexandria database"}, "values": {"refractive_index_at_long_wavelengths": 5.1, "electronic_permittivity": 26.0, "refractive_index_at_589_nm": 5.62, "refractive_index_at_589_nm_by_polarisation": {"across c": 5.45, "along c": 6.34}, "birefringence_at_long_wavelengths": 0.255, "birefringence_at_589_nm": 0.89, "abbe_number": null, "onset_of_direct_absorption_at_1_per_μm_eV": 0.64, "onset_above_band_gap_eV": 0.33, "onset_of_direct_absorption_at_10_per_μm_eV": 1.16, "direct_absorption_at_589_nm_per_μm": 77, "efficiency_of_an_ideal_solar_cell_0.5_μm_thick_by_direct_absorption_percent": 5.1}, "ground_state": {"method": "r²SCAN+rVV10", "program": "dft", "energy_above_hull_meV_per_atom": 22, "magnetic_order": "none"}, "notes_on_the_results": {"notes": ["Every transition is moved up by 0.14 eV, which makes the least direct gap 0.31 eV, as in HSE06. That is also its band gap.", "The transition across r²SCAN+rVV10's least direct gap, at A, is weak: its Kane energy 2|p|²/m is 0.44 eV, as a mean over polarisations (0.00 across c and 1.3 along c). The first transition at that point whose mean Kane energy is 1 eV or more lies 0.81 eV higher.", "Direct absorption that is under 1 per μm, but can still matter in a thick piece, begins at the least direct gap of 0.31 eV.", "The polarisations' onsets lie close together: their spread, from where one reaches 1 per μm to where all do, is 0.08 eV.", "Up to 7 eV, the mean ε₂, smoothed, has peaks of 38 at 2.1 eV, 38 at 2.6 eV and 3.3 at 6.3 eV.", "Light of 589 nm lies above the direct gap, so the index there is the real part of a complex one, which we haven't tested and which can change fast with the wavelength. The mean index doesn't rise from 656 nm to 486, where it is 6.06 and 4.90, so it has no Abbe number.", "Sunlight (AM1.5G) offers 68.8 mA/cm² above the band gap of 0.31 eV, of which a film 500 nm thick on a mirror, with no reflection at its front, absorbs 62.6. With only the radiative loss of a perfect absorber with that gap, a film's efficiency would be 5.1%.", "Spin–orbit coupling, which is left out, narrows the least direct gap by 0.11 eV, and may move the onsets by as much. A solar cell's efficiency could be far from this one.", "Spin–orbit coupling may invert these bands, which would make this spectrum's edge false.", "The onsets share the error of HSE06's gap. In our tests on 27 semiconductors to which it gave under 1 eV, HSE06 missed the measured gap by 0.2 eV on average.", "The remaining notes are on the crystal's structure and ground state.", "Another structure of this formula, one built by analogy with a form of SnSb₄S₇, in space group P2_1/m, lies 14 meV per atom below the crystal.", "In r²SCAN+rVV10, a gap as narrow as this crystal's is often half the real one, or less."]}, "run_times": {"this_property": ["HSE06 single point with band energies, 3 runs (12 atoms, 98 k-points): from 70 s (bands at 4 k-points) to 1.7 min (bands at 5 k-points) on 16 vCPUs (AMD EPYC), summing to 4.2 min.", "r²SCAN+rVV10 single point with independent-particle optics, 2 runs (12 atoms, 144 k-points): 45 s (1 k-point for the optics, 16 empty bands) and 8.3 min (59 empty bands) on 4 vCPUs (AMD EPYC).", "Together these used 1.7 vCPU-hours."]}}